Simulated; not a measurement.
{"formula": "VI2", "space_group": "P-3m1", "property": "lattice thermal conductivity", "of": {"temperature_K": 600}, "method": {"name": "the phonons' Boltzmann equation with three-phonon, four-phonon and isotope scattering but none by spins, and wave-like tunnelling between branches, on forces from r²SCAN+U+rVV10", "program": "The DFT code, phono3py 4.13 and FourPhonon 1.3, with our own scripts for the force constants", "known_error": "In our test of r²SCAN+rVV10 near 300 K on 14 crystals of layers or chains, and none of molecules, it was typically a factor of 1.4 from the measured value, and mostly too high. None of those was a metal or a magnet, or held hydrogen."}, "notes": ["The conductivity is a mean over directions, for the perfect lattice as it is at 0 K, whether or not that survives to this temperature.", "The force constants were fitted to the forces in 48 randomly displaced supercells, with Born charges found by perturbation theory with PBEsol+U, on the crystal as relaxed in that, with a U of 2.4 eV on V.", "Across weak bonds the value is the least sure: in three layered crystals, other random supercells moved it by 11 to 24%, and the ratio of the best direction to the worst by up to 37%.", "The strongest bonds set the cubic forces' share, which says little of a loosely held atom.", "The carriers' medians are weighted by the heat that each mode carries, and that of the free path needn't be the product of the other two. These medians follow whichever modes still carry the heat, so more scattering can raise them.", "The carriers' speed along a direction is only its part that way, and the figures that name no direction are of the mean.", "Branches are counted from the lowest at each wavevector.", "The phonons' mesh has 5,733 wavevectors, and a listed mode's share of the heat is that of all its equivalent wavevectors together. The modes nearest Γ also stand for the longer waves that the mesh misses, so their shares, and those of the lowest frequencies, depend on the mesh. The four-phonon rates are sampled at random, so the lifetime and share of a mode that is scattered mostly that way can be far off.", "Tunnelling between branches is in the conductivity, and is left out of the shares of the heat and of the medians.", "The grains' walls are taken to scatter every phonon. The values by axis within one grain include tunnelling.", "The heat capacity and the diffusivity too are the vibrations' alone.", "Wavevectors q are in the reciprocal axes of the conventional cell.", "The values leave out spin–orbit coupling.", "The remaining notes are on the crystal's structure and ground state.", "In our tests on five chlorides and bromides, the gap in r²SCAN with a U was up to 1.5 eV too narrow.", "r²SCAN+U+rVV10 can choose the wrong magnetic order, or give one to a crystal that really has none."], "caution": "Some of these results are doubtful; see the notes after them.", "structure": {"cell": {"a": 4.085, "c": 6.762}, "sites": [["V", "1a", 0, 0, 0], ["I", "2d", "1/3", "2/3", 0.2397]], "relaxed_in": "r²SCAN+U+rVV10 (U = 1 eV on V)", "starting_structure": "a calculated one from the Materials Project"}, "values": {"conductivity_W_per_m_K": 3.5, "conductivity_by_axis_W_per_m_K": {"a": 5.0, "b": 5.0, "c": 0.46}, "isotopically_pure_conductivity_W_per_m_K": 3.5, "conductivity_in_100_nm_grains_W_per_m_K": 2.8, "conductivity_by_axis_within_one_100_nm_grain_W_per_m_K": {"a": 4.1, "b": 4.1, "c": 0.35}, "frequency_below_which_heat_is_carried_in_100_nm_grains_cm-1": {"50%": 52, "90%": 78}, "percent_of_heat_by_the_lowest_three_branches_in_100_nm_grains": 96, "lattice_thermal_diffusivity_mm2_per_s": 2.8, "isochoric_heat_capacity_MJ_per_m3_K": 1.26, "heat_carriers": {"median_free_path_nm": 22, "median_speed_km_per_s": 1.8, "median_lifetime_ps": 9.9, "percent_of_heat_capacity_that_carries_half_the_heat": 6.2}, "heat_carriers_along_the_best_direction": {"median_speed_km_per_s": 1.5, "median_lifetime_ps": 9.9, "percent_of_heat_capacity_that_carries_half_the_heat": 3.9}, "heat_carriers_along_the_worst_direction": {"median_speed_km_per_s": 0.76, "median_lifetime_ps": 11, "percent_of_heat_capacity_that_carries_half_the_heat": 0.78}, "frequency_below_which_heat_is_carried_cm-1": {"50%": 51, "90%": 76}, "percent_of_heat_by_frequency_cm-1": {"0 to 10": 3, "10 to 20": 8, "20 to 30": 7, "30 to 40": 13, "40 to 50": 16, "50 to 60": 19, "60 to 70": 17, "70 to 80": 9, "80 to 90": 4, "over 90": 3}, "percent_of_heat_by_branch": {"1": 28, "2": 37, "3": 31, "4": 1, "5": 1, "6": 0, "7 to 9": 1}, "modes_that_carry_the_most_heat": [{"branch": 3, "at": "q = (1/21, 0, 0)", "equivalent_wavevectors": 6, "frequency_cm-1": 15, "speed_km_per_s": 3.4, "lifetime_ps": 44, "percent_of_heat": 1.5}, {"branch": 3, "at": "q = (1/21, 0, 1/13)", "equivalent_wavevectors": 6, "frequency_cm-1": 15, "speed_km_per_s": 3.2, "lifetime_ps": 60, "percent_of_heat": 1.4}, {"branch": 2, "at": "q = (0, 1/21, 1/13)", "equivalent_wavevectors": 6, "frequency_cm-1": 9, "speed_km_per_s": 2.1, "lifetime_ps": 77, "percent_of_heat": 0.8}, {"branch": 2, "at": "q = (1/21, 0, 0)", "equivalent_wavevectors": 6, "frequency_cm-1": 10, "speed_km_per_s": 2.1, "lifetime_ps": 49, "percent_of_heat": 0.7}, {"branch": 3, "at": "q = (1/21, 1/21, 1/13)", "equivalent_wavevectors": 12, "frequency_cm-1": 26, "speed_km_per_s": 3.2, "lifetime_ps": 13, "percent_of_heat": 0.5}, {"branch": 3, "at": "q = (0, 1/21, 1/13)", "equivalent_wavevectors": 6, "frequency_cm-1": 17, "speed_km_per_s": 3.2, "lifetime_ps": 20, "percent_of_heat": 0.5}, {"branch": 3, "at": "q = (0, 0, 1/13)", "equivalent_wavevectors": 2, "frequency_cm-1": 8, "speed_km_per_s": 2.1, "lifetime_ps": 130, "percent_of_heat": 0.5}, {"branch": 3, "at": "q = (2/21, 1/21, 0)", "equivalent_wavevectors": 12, "frequency_cm-1": 39, "speed_km_per_s": 3.1, "lifetime_ps": 13, "percent_of_heat": 0.4}], "heat_capacity_weighted_anharmonic_linewidth_percent_of_frequency": 2.5, "that_linewidth_without_four_phonon_scattering_percent": 1.2, "cubic_forces_at_classical_thermal_displacements_percent_of_harmonic": 28, "four_phonon_percent_of_heat_carrying_phonons_scattering": 16, "tunnelling_percent_of_conductivity": 1}, "ground_state": {"method": "r²SCAN+U+rVV10", "program": "dft", "energy_above_hull_meV_per_atom": 0, "magnetic_order": "antiferromagnetic", "kind_of_order_is_decided_in_this_method": false}, "notes_on_the_results": {"notes": ["The forces are those of the antiferromagnetic state that was calculated, at 0 K. Its spins then have less symmetry than the crystal, so the fit averages the force constants over their domains, and misses the harmonic forces by 3.7%. Heat that the spins carry is left out, and so is their scattering of phonons. That scattering would lower the lattice's part, above all where the spins are disordered. In our test at 300 K, MnF₂, MnO and MnTe, and NiO and Fe₂O₃ with a U, came out at 0.7 to 1.4 times their measured conductivities, but Cr₂O₃ at 3.4 times.", "The conductivity would be 33% higher without four-phonon scattering, and 16% lower in the relaxation-time approximation. The rise without four-phonon scattering is more than those collisions' share suggests, partly since it rests on modes with little other scattering, which are sampled coarsely.", "Our own correction for the longest sound waves, which phono3py's mesh samples poorly, gives 3% of the conductivity.", "By the fitted force constants, the lowest optical mode at Γ is 89 cm⁻¹, moving the atoms mostly perpendicular to c, with 100% of its kinetic energy on I; and the lowest mode of the waves that double the cell, at A, is 20 cm⁻¹, moving the atoms mostly perpendicular to c, with 83% of its kinetic energy on I and 17% on V. Under 40 cm⁻¹ the fit can be off by tens of cm⁻¹, and can hide a weak instability. A mode can be low because its atoms are heavy, so these shares needn't show which atom is held most loosely.", "A separate calculation of its harmonic spectrum, by frozen waves, found no imaginary mode at its own wavevectors.", "The remaining notes are on the crystal's structure and ground state.", "In its magnetic order, a distortion strains the crystal by up to 0.5% and shifts atoms by up to 0.02 Å, which is averaged out in the structure that is given."]}, "run_times": {"this_property": ["Drawing of randomly displaced supercells: 1 s on 4 vCPUs (AMD EPYC).", "r²SCAN+U+rVV10 single point, 52 runs (spin-polarised): from 15 s (60 atoms, 1 k-point) to 75 s (60 atoms, 2×2×2 k-mesh) on 16 vCPUs (AMD EPYC), summing to 25 min.", "PBEsol+U single point (12 atoms, 24 k-points, spin-polarised): 9 s on 4 vCPUs (AMD EPYC).", "PBEsol+U relaxation, 2 runs (12 atoms, spin-polarised): 15 s (24 k-points, 7 steps) and 15 s (108 k-points, 2 steps) on 16 vCPUs (AMD EPYC).", "PBEsol+U single point with band energies, 2 runs (12 atoms, 108 k-points, spin-polarised): 11 s (bands at 25 k-points) and 27 s (bands at 78 k-points) on 16 vCPUs (AMD EPYC).", "PBEsol+U DFPT permittivity and Born charges with their ground state (12 atoms, 40 k-points, further k-points of its own for the field's response, spin-polarised): 44 s on 16 vCPUs (AMD EPYC).", "phono3py and FourPhonon, phonon Boltzmann transport with three-phonon scattering and randomly sampled four-phonon processes, after a fit of force constants to given forces (3 atoms, 5,733 three-phonon q-points): 5.2 min on 16 vCPUs (AMD EPYC).", "Together these used 8.6 vCPU-hours."]}}